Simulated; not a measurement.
{"formula": "Ba2CuZn6Al", "space_group": "R-3m", "property": "plasma frequency and Fermi velocity", "method": {"name": "r²SCAN", "program": "The DFT code and BoltzTraP2 26.3.1", "known_error": "In our tests on 28 metals, its plasma frequencies missed the measured ones by 13% in the median and were mostly too high, most of all in the magnets Fe and FeSn, at 1.7 and 2.6 times the measured."}, "notes": ["BoltzTraP2 interpolated the bands from 288 irreducible k-points. The sums over the Fermi surface are at 300 K, without spin–orbit coupling. The plasma frequency is Drude's, unscreened. All electrons are taken to have one mean free path λ, which isn't calculated. Correlations that make electrons heavier are left out."], "structure": {"cell": {"a": 6.513, "c": 17.724}, "sites": [["Ba", "6c", 0, 0, 0.2041], ["Cu", "3a", 0, 0, 0], ["Zn", "18h", 0.134, 0.866, 0.6228], ["Al", "3b", 0, 0, 0.5]], "relaxed_in": "r²SCAN", "starting_structure": "a calculated one from the Alexandria database"}, "values": {"plasma_frequency_eV": 3.12, "rms_fermi_velocity_1e5_m_per_s": 4.18, "resistivity_times_mean_free_path_1e-16_ohm_m2": 22.2, "lowest_plasma_frequency_eV": 2.94, "highest_plasma_frequency_eV": 3.2, "resistivity_times_mean_free_path_along_best_axis_1e-16_ohm_m2": 21.9, "resistivity_times_mean_free_path_along_worst_axis_1e-16_ohm_m2": 22.3}, "ground_state": {"method": "r²SCAN", "program": "dft", "energy_above_hull_meV_per_atom": 45, "magnetic_order": "none"}, "notes_on_the_results": {"notes": ["The plasma frequency is 3.20 eV in the ab plane and 2.94 along c, with a root mean square of 3.12. On their own k-mesh, these sums have 0.46 states per eV and atom at the Fermi level.", "The resistivity times λ is 22.3 × 10⁻¹⁶ Ω m² in the ab plane and 21.9 along c, with a harmonic mean of 22.2."]}, "run_times": {"this_property": ["r²SCAN single point with band energies (10 atoms, 6×6×6 k-mesh, bands at 44 k-points): 18 s on 4 vCPUs (AMD EPYC).", "r²SCAN single point with band energies, 4 runs (10 atoms, 6×6×6 k-mesh): from 8 s (bands at 111 k-points) to 24 s (bands at 320 k-points) on 16 vCPUs (AMD EPYC), summing to 68 s.", "BoltzTraP2, band interpolation and Boltzmann transport, 3 runs (10 atoms, 4 bands): from 4 s (44 irreducible k-points) to 6 s (288 irreducible k-points) on 4 vCPUs (AMD EPYC), summing to 14 s.", "Together these used 20 vCPU-minutes."]}}